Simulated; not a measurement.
{"property": "capture of carriers at a defect's level", "host": "monoclinic HfO₂", "formula": "HfO2", "space_group": "P2_1/c", "defect": "an interstitial H next to an interstitial O", "symbol": "H_i–O_i", "level": "(+2/+1)", "method": "Every value is calculated by DFT, and not measured, in our plane-wave PAW DFT code. Each is under its method's name: the screened hybrid HSE06; DD-r²SCAN, which is r²SCAN with a share of 1/ε∞ = 0.22 of unscreened exact exchange; the middle-range hybrid HISS; or plain r²SCAN, whose gap is too narrow. The cell has 144 sites, on r²SCAN's lattice, with one mean-value k-point and smooth cutoffs centred on 510 eV (HSE06 and HISS) and 540 eV (DD-r²SCAN and r²SCAN). Each charge's start came from a search of many sites, shapes and spins in r²SCAN and HSE06, on an earlier build. HSE06 relaxed those starts. To find two states that a downhill path joins, one charge's structure is then given the other charge and relaxed. Each method relaxed both states at those spins, and followed each along the line through the minima, with closed shells kept unpolarised. Lower electronic states were searched for at both minima's structures, and not at the other points. The points take a looser SCF tolerance than the default, which moved a test's energy by under 0.2 meV. Where the carrier leaves its orbital on the defect, the difference of the two curves is extended as a straight line. Levels have Kumagai and Oba's correction (Phys. Rev. B 89, 195205), and count from that method's own band edges. The ions beyond the cell are added, as a second vibration that a point charge displaces, to the relaxation energies, Huang–Rhys factors, light, barriers and cross-sections. Cross-sections follow Alkauskas, Yan and Van de Walle (Phys. Rev. B 90, 075202), on each method's anharmonic curves. All take HSE06's electron–phonon coupling with the bands within 26 meV of the edge, uncorrected for the cell's charge, and a point charge's Sommerfeld factor at HSE06's harmonic mean mass. That analysis is by our own code. There is no spin–orbit coupling, dispersion term, vibrational entropy or narrowing of the gap by vibrations.", "lab_check": {"result": "This kind missed most of the marks that were set before it was compared with measurements. Only its levels passed. The figures are HSE06's, mostly for Si, Ge and GaN, and no gate oxide or silicon nitride was checked.", "levels": "Passed in HSE06 and DD-r²SCAN, and missed in the other two. 55 of 57 were found, and missed by 0.13 eV on average (10% of the gap), and by up to 0.67. DD-r²SCAN's missed by 0.13, HISS's by 0.18 and r²SCAN's by 0.28. Differences within a host missed by 0.14 eV, which is 90% of their mean size, though those over 0.2 eV had the right sign in 93% of pairs. The only three in oxides (Ga₂O₃ and ZnO) were all about 0.4 eV too shallow (34 to 71% of their depth). HSE06's gaps of GaN and AlN are 8% too narrow, and the other hybrids' 5 to 16% too wide. Oxides' gaps may be further off.", "relaxation_energies": "Missed. 20 were too large by 0.17 eV on average (53% of the measured mean), as an offset and not a factor, and the other hybrids' were larger still. In GaN about 0.07 eV of that comes from how the measured ones are defined. Changes within a host were good to 28%, and those over 0.1 eV had the right sign in 96% of pairs. Ten phonon energies were 37% too low, largely as they leave out the ions beyond the cell.", "light": "Missed. All 16 energies were too low, by 0.45 eV on average (17%; DD-r²SCAN's missed by 12% and HISS's by 11%) and by up to 1.3 in ZnO, though changes over 0.2 eV within a host all had the right sign. Ten widths in GaN were within 11% on average, but their order was unreliable.", "cross_sections": "Missed badly. 30 of 44 got a value. The 16 that release under three times their relaxation energy were off by a median factor of 10, and by up to 10⁵. The other 14 were off by a median factor of about 6,000, and by up to 10¹⁰ or more, nearly all too low, as were all 7 at attractive centres.", "barriers": "Missed. The cross-sections' own had a value for only 11, which missed by 0.02 eV on average, or as much as their size. Of the 16 classical barriers on the curves, 8 were under 0.1 eV, and the rest were 0.12 to 2.3 eV. So a high barrier or a small cross-section here doesn't show that the real capture is slow."}, "known_error": "A random sample, of 69 levels of 25 defects, was repeated in HSE06 in a cell about twice as large, at one k-point. In gaps over 2 eV the levels moved by 0.3% of the gap on average, the relaxation energies by 1.5% of their mean and the barriers by 5% of theirs. In narrower gaps those were 1.3%, 7% and 27%, the last mostly in a few cases. Cross-sections typically moved under twofold, but at worst by over 10⁵ (in Ge). By the later, fuller set of those repeats, about one in nine distances between the minima, and one in seven Huang–Rhys factors, moved by 10% or more. Searching 26 crossings in all coordinates changed their barriers by about 20% of their mean, and lowered 5 by over 0.1 eV. In a small cell, VASP's HSE06 repeated 172 sums of the two relaxation energies to 0.3% of their mean in the wider gaps, and to 0.5% in the narrower. In one more it ended in another electronic state, and was 55% higher. A barrier that rests on an extended curve is rough. Searching 61 defects again, with three times the random moves, found a lower state at 7 of their 183 stable charges (4%).", "definitions": "Q is the mass-weighted distance along the straight line from the higher charge's minimum (x = 0) to the lower's (x = 1). A charge's relaxation energy is its energy at the other's structure above its own minimum. Its phonon energy is from the cell's curvature along Q about that minimum, and its Huang–Rhys factor counts the phonons in its relaxation. A barrier on the curves is the least classical energy at which the two states meet, with the carrier at its band's edge. Tunnelling or a crossing off the line can make a real activation energy far lower, and a repulsive centre's field adds to it. Marcus's is (released − λ)²/4λ, for the mean relaxation energy λ, where the two are within twofold. A capture is inverted if it releases more than the final charge's relaxation energy. Light's energies are vertical ones, between the level and that band's edge. They're given where they lie in the gap and both charges keep the carrier on the defect, and don't show that it glows. A width is at half height, for a Gaussian. It takes one vibration along the line for all those in the cell, and so is narrower than they would give wherever soft and stiff ones both take part. A cross-section is for direct capture by many phonons alone, into one final structure, and is the coefficient over √(3kT/m), with the density-of-states mass. It leaves out capture through excited or hydrogen-like states, other vibrations, Auger capture and light, so a real one can be far larger. The carrier is taken to be in its band, though many oxides trap holes by themselves. A host's atom between the sites, with an empty site beside it, has sometimes just swung aside by about 1 Å, with its bonds whole. A small v is a vacancy.", "notes_with_values_in_HSE06_unless_they_name_another_method": ["In this host HSE06 traps a hole with no defect, about 0.11 eV from its band's edge. So a defect binds one only by as much as its level is deeper than that.", "Some of these results are doubtful; see the notes after them."], "band_gap_eV": {"HSE06": 5.72, "DD-r²SCAN": 6.58, "HISS": 6.58, "r²SCAN": 4.59}, "level_above_valence_band_eV": {"HSE06": 0.85, "DD-r²SCAN": 1.26, "HISS": 1.26, "r²SCAN": 0.23}, "distance_between_the_minima_u½Å": {"HSE06": 6.28, "DD-r²SCAN": 6.27, "HISS": 6.23, "r²SCAN": 6.4}, "longest_move_of_an_atom_Å": {"HSE06": 0.85, "DD-r²SCAN": 0.85, "HISS": 0.84, "r²SCAN": 0.86}, "part_of_each_relaxation_energy_from_ions_beyond_the_cell_eV": 0.28, "states": [{"charge": 2, "net_spin_μB": 1, "structure_in_HSE06": "One H lies between the sites, with 1 O at 0.98 Å. One O lies between the sites, with 1 O at 1.36 Å and 3 Hf at 2.16 to 2.78 Å. Those two atoms are 2.92 Å apart.", "relaxation_is_a_rough_one_from_an_extended_curve_in": "HSE06, DD-r²SCAN, HISS and r²SCAN", "relaxation_energy_eV": {"HSE06": 1.33, "DD-r²SCAN": 1.44, "HISS": 1.68, "r²SCAN": 1.09}, "phonon_energy_meV": {"HSE06": 24, "DD-r²SCAN": 25, "HISS": 25, "r²SCAN": 24}, "Huang_Rhys_factor": {"HSE06": 46.0, "DD-r²SCAN": 50.0, "HISS": 59.0, "r²SCAN": 37.0}}, {"charge": 1, "net_spin_μB": 0, "structure_in_HSE06": "One H lies between the sites, with 1 O at 0.98 Å. One O lies 0.80 Å from a 3-fold site of O, with 1 O at 1.45 Å and 3 Hf at 2.17 to 2.63 Å. Those two atoms are 3.28 Å apart.", "relaxation_energy_eV": {"HSE06": 1.66, "DD-r²SCAN": 1.73, "HISS": 1.8, "r²SCAN": 1.49}, "phonon_energy_meV": {"HSE06": 30, "DD-r²SCAN": 30, "HISS": 30, "r²SCAN": 30}, "Huang_Rhys_factor": {"HSE06": 50.0, "DD-r²SCAN": 52.0, "HISS": 54.0, "r²SCAN": 44.0}}], "electron_capture": {"reaction": "H_i–O_i(+2) + e⁻ → H_i–O_i(+1)", "centre": "attractive", "energy_released_eV": {"HSE06": 4.87, "DD-r²SCAN": 5.32, "HISS": 5.31, "r²SCAN": 4.35}, "barrier_on_the_curves_eV": {"HSE06": "over 2.5", "DD-r²SCAN": "over 2.5", "HISS": "over 2.5", "r²SCAN": "over 2.5"}, "Marcus's_barrier_eV": {"HSE06": 1.9, "DD-r²SCAN": 2.2, "HISS": 1.83, "r²SCAN": 1.82}, "emitted_light_eV": {"HSE06": 3.21, "DD-r²SCAN": 3.59, "HISS": 3.52, "r²SCAN": 2.86}, "its_width_at_0_K_eV": {"HSE06": 0.4, "DD-r²SCAN": 0.4, "HISS": 0.41, "r²SCAN": 0.38}, "doubts_on_the_cross_section": "The coupling along the line is very weak, as it is where symmetry forbids it, so other vibrations, or a band just past the edge, may carry the capture. An attractive centre often captures much faster through its hydrogen-like states.", "direct_multiphonon_cross_section_at_300_K_cm²": {"HSE06": "under 1e-24", "DD-r²SCAN": "under 1e-24", "HISS": "under 1e-24", "r²SCAN": "under 1e-24"}, "in_HSE06": {"coupling_eV_per_u½Å": 0.0023, "coupling_taken_at": "H_i–O_i(+2)", "Sommerfeld_factor_at_300_K": 21.0}}, "hole_capture": {"reaction": "H_i–O_i(+1) + h⁺ → H_i–O_i(+2)", "centre": "repulsive", "energy_released_eV": {"HSE06": 0.85, "DD-r²SCAN": 1.26, "HISS": 1.26, "r²SCAN": 0.23}, "barrier_rests_on_an_extended_curve_in": "DD-r²SCAN, HISS and r²SCAN", "barrier_on_the_curves_eV": {"DD-r²SCAN": 0.01, "HISS": 0.05}, "Marcus's_barrier_eV": {"HSE06": 0.07, "DD-r²SCAN": 0.02, "HISS": 0.03, "r²SCAN": 0.22}, "absorbed_light_that_frees_the_carrier_eV": {"HSE06": 2.51, "DD-r²SCAN": 2.99, "HISS": 3.06, "r²SCAN": 1.72}, "direct_multiphonon_cross_section_at_300_K_cm²": {"HSE06": 3.9e-18, "DD-r²SCAN": 6.8e-17, "HISS": 1.5e-17, "r²SCAN": 1.5e-21}, "its_range_among_the_hybrids_in_decades": 1.2, "in_HSE06": {"coupling_eV_per_u½Å": 0.02, "coupling_taken_at": "H_i–O_i(+2)", "Sommerfeld_factor_at_300_K": 0.0014, "coefficient_at_300_K_cm³_per_s": 2.6e-11, "cross_section_cm²": {"150 K": 1.5e-19, "450 K": 1.9e-17}, "its_activation_energy_near_300_K_eV": 0.11}}, "agreement_between_methods": {"the_level_lies": {"in the gap's lower half": "HSE06, DD-r²SCAN, HISS and r²SCAN"}, "the_lower_barrier_on_the_curves_is": {"the hole's": "HSE06, DD-r²SCAN, HISS and r²SCAN"}, "the_electron's_capture_is": {"inverted": "HSE06, DD-r²SCAN, HISS and r²SCAN"}, "the_hole's_capture_is": {"not inverted": "HSE06, DD-r²SCAN, HISS and r²SCAN"}, "range_of_λ_among_the_hybrids_as_percent_of_its_mean": 15}, "atoms_in_HSE06": {"orbital_that_takes_the_carrier": "By Löwdin's projections at x = 0.5 and one k-point, which can make like atoms differ, it has 41% on O1 (mostly p), 21% on O3 (mostly p), 12% on O5 (mostly p) and 12% on O4 (mostly p), and 2% on the half of the atoms that is furthest from the defect.", "bonds_and_near_distances_that_change_most_Å_from_+2_to_+1": ["Hf3–O1 2.979 → 2.317", "Hf2–O1 2.781 → 2.209", "Hf4–O1 2.628 → 3.118", "O1–O5 2.20 → 2.65", "Hf2–O3 2.363 → 2.633", "O3–O5 2.98 → 3.24", "O3–O1 1.364 → 1.454", "O10–Hf6 2.321 → 2.232"], "columns": "atom | place at x = 0, in Å from the defect's middle | move to x = 1, in Å | moments at x = 0 and 1, in μB | Bader charges likewise", "nearest_atoms": ["H1 | 0.51 -1.06 -0.86 | -0.02 0.04 0.01 | 0.00 0.00 | 0.60 0.60", "O1 | -0.51 1.06 0.86 | -0.17 -0.78 0.07 | 0.52 0.00 | -0.33 -0.74", "O2 | 0.14 -1.81 -0.36 | -0.03 0.03 0.00 | 0.01 0.00 | -1.33 -1.33", "O3 | -0.78 -0.18 1.35 | -0.41 -0.46 0.58 | 0.15 0.00 | -0.65 -0.73", "O4 | -0.41 0.47 -1.37 | 0.01 0.06 -0.03 | 0.08 0.00 | -1.32 -1.36", "Hf1 | -2.20 1.46 2.15 | 0.10 -0.07 0.00 | 0.00 0.00 | 2.76 2.77", "O5 | -0.45 2.56 2.47 | 0.07 -0.10 -0.05 | 0.20 0.00 | -1.24 -1.35", "O6 | 1.93 0.19 0.39 | 0.00 0.05 0.00 | 0.00 0.00 | -1.41 -1.41", "Hf2 | -1.83 -0.86 -0.66 | 0.01 0.07 0.04 | 0.01 0.00 | 2.75 2.76", "O7 | 0.07 3.24 -0.27 | -0.01 -0.05 0.01 | 0.00 0.00 | -1.34 -1.36", "O8 | 2.34 0.18 -2.21 | 0.00 0.00 -0.01 | 0.00 0.00 | -1.41 -1.41", "Hf3 | 1.04 -1.35 1.69 | -0.17 0.08 0.01 | 0.00 0.00 | 2.74 2.77", "Hf4 | 1.24 1.73 -0.98 | 0.03 0.01 -0.04 | 0.00 0.00 | 2.79 2.77", "Hf5 | 1.34 -3.55 -1.05 | -0.01 0.03 0.02 | 0.00 0.00 | 2.78 2.78", "O9 | -1.31 0.65 3.89 | -0.09 0.15 0.19 | 0.01 0.00 | -1.36 -1.35", "O10 | -2.67 -2.35 0.63 | -0.04 -0.05 -0.04 | 0.00 0.00 | -1.41 -1.41", "O11 | -0.81 3.23 4.99 | 0.04 0.08 -0.03 | 0.01 0.00 | -1.35 -1.35", "Hf6 | -3.88 -3.47 -1.01 | 0.02 0.01 0.00 | 0.00 0.00 | 2.78 2.77"]}, "curves_in_HSE06": {"columns": "x | Q in u½Å | the cell's energy in eV above its own minimum, of H_i–O_i(+2) | of H_i–O_i(+1). Brackets mark a point that the curve leaves out, as one charge's electrons are changing their state there or before it, and a dash one that wasn't obtained.", "points": ["-0.75 | -4.71 | 2.612 | 5.020", "-0.58 | -3.62 | 1.423 | 3.559", "-0.40 | -2.54 | 0.633 | 2.539", "-0.25 | -1.55 | 0.212 | 1.923", "0.00 | 0.00 | 0.000 | 1.376", "0.12 | 0.79 | 0.039 | 1.202", "0.25 | 1.57 | 0.134 | 1.039", "0.38 | 2.36 | 0.262 | 0.856", "0.50 | 3.14 | 0.402 | 0.647", "0.62 | 3.93 | 0.547 | 0.423", "0.75 | 4.71 | 0.696 | 0.214", "0.88 | 5.50 | 0.844 | 0.060", "1.00 | 6.28 | (0.978) | 0.000", "1.20 | 7.51 | (1.234) | 0.182", "1.35 | 8.47 | – | 0.621", "1.51 | 9.50 | – | 1.408", "1.68 | 10.58 | – | 2.588"]}, "host_crystal": {"primitive_cell_Å": ["5.1136 0.0000 -0.0068", "0.0000 5.1816 0.0000", "-0.8647 0.0000 5.2237"], "supercell_matrix": [[-1, 2, -1], [1, 2, 1], [2, -1, -1]], "nearest_image_Å": 12.4, "means_over_directions_in_r²SCAN": {"optical_permittivity": 4.55, "static_permittivity": 17.6, "mean_longitudinal_optical_phonon_meV": 83}, "masses_of_one_band_and_valley_in_HSE06": {"electron": {"density_of_states": 1.6, "harmonic_mean": 1.3}, "hole": {"density_of_states": 3.1, "harmonic_mean": 2.7}}}, "notes_on_the_results": {"notes_with_values_in_HSE06_unless_they_name_another_method": ["This H_i–O_i(+1) lies 0.28 eV above the lowest that was found at that charge, and so is metastable. The level between the two charges' lowest states is at 0.57 eV from the valence band's edge.", "In the search for starts this pair at +2 lay above its separated parts at every Fermi level, so there it isn't bound, and would last only while they can't move.", "In HSE06, DD-r²SCAN, HISS and r²SCAN an atom moves by over 0.6 Å, so one straight vibration describes the change only roughly."]}, "run_times": ["HSE06 relaxation and search for lower electronic states in our DFT code, 4 runs (146 atoms): 29 to 64 s each on one H100.", "HSE06 in our DFT code: both charges' relaxations, the points of both curves, and the searches for lower electronic states (146 atoms): 275 s on one H100.", "HSE06 relaxation of the perfect supercell, and band edges in the primitive cell, in our DFT code (144 atoms): 19 s on one H200.", "HSE06 electron–phonon couplings with the band edges in our DFT code (146 atoms): 159 s on one H100.", "DD-r²SCAN in our DFT code: both charges' relaxations, the points of both curves, and the searches for lower electronic states (146 atoms): 336 s on one H100.", "DD-r²SCAN relaxation of the perfect supercell, and band edges in the primitive cell, in our DFT code (144 atoms): 17 s on one H200.", "HISS in our DFT code: both charges' relaxations, the points of both curves, and the searches for lower electronic states (146 atoms): 324 s on one H100.", "HISS relaxation of the perfect supercell, and band edges in the primitive cell, in our DFT code (144 atoms): 49 s on one H200.", "r²SCAN in our DFT code: both charges' relaxations, the points of both curves, and the searches for lower electronic states (146 atoms): 1,714 s on 32 vCPUs (AMD EPYC 9755).", "r²SCAN relaxation of the perfect supercell, and band edges in the primitive cell, in our DFT code (144 atoms): 20 s on 32 vCPUs (AMD EPYC)."]}